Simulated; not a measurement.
{"formula": "La8Cu2Au", "space_group": "C2/m", "property": "Mössbauer parameters", "of": {"nucleus": "197Au"}, "method": {"name": "r²SCAN", "program": "dft", "known_error": "Those of linear gold(I) were 11 to 38% too small, and those of square-planar gold(III) up to 1.9 mm/s off, most of all where the measured one is near zero."}, "notes": ["Spin–orbit coupling is left out, which can move the gradients at and beside Au. In our tests it moved some heavy elements' by next to nothing, and Bi's in Bi₂Se₃ by over half.", "The line was fitted to shifts from −1.47 to +2.45 mm/s, so one outside that range may be further off."], "values": {"sites": {"Au": {"isomer_shift_mm_per_s": null, "quadrupole_splitting_mm_per_s": 0.79, "Vzz_1e21_V_per_m2": 7.09, "asymmetry": 0.54, "Vzz_axis": "along b"}}}, "structure": {"cell": {"a": 18.831, "b": 5.284, "c": 7.08, "beta": 107.72}, "sites": [["La", "4i", 0.0891, 0, 0.4699], ["La", "4i", 0.1745, 0, 0.0043], ["La", "4i", 0.3032, 0, 0.6484], ["La", "4i", 0.4718, 0, 0.2168], ["Cu", "4i", 0.3242, 0, 0.258], ["Au", "2a", 0, 0, 0]], "relaxed_in": "r²SCAN", "starting_structure": "a calculated one from the Alexandria database"}, "ground_state": {"method": "r²SCAN", "program": "dft", "energy_above_hull_meV_per_atom": null, "magnetic_order": "none"}, "notes_on_the_results": {"notes": ["The parameters are for atoms at rest. Velocities are for the γ ray of 77.3 keV. The splitting has the sign of eQVzz, for the ground level's tabulated quadrupole moment Q of +547 mb (Stone, IAEA, INDC(NDS)-0833, 2021).", "At Au the isomer shift comes out as +6.75 mm/s.", "By Löwdin's projections in the DFT code, Au's d orbitals hold 9.56 electrons, and dxy + dx²−y² − (dxz + dyz)/2 − dz² is +0.02, with z along the axis of Vzz. These counts move charge from anions to cations, so they compare only between sites with like neighbours, and to about 0.03 electron. A positive imbalance makes Vzz more positive, but uneven p orbitals, which aren't counted, often outweigh it.", "The isomer shift is against a source in Pt, from the density at the nucleus by a straight line that is fitted to the measured shifts of 12 sites. It misses those by nearly a fifth of their range, so the shift isn't given as a value.", "The remaining notes are on the crystal's structure and ground state.", "We don't give the energy above the hull, which is in doubt."]}, "run_times": {"this_property": ["r²SCAN single point with electric field gradients (11 atoms, 576 k-points): 5.8 min on 4 vCPUs (Intel Xeon).", "r²SCAN single point with electric field gradients on a coarser k-mesh as a check (11 atoms, 315 k-points): 1.8 min on 4 vCPUs (Intel Xeon).", "r²SCAN single point (11 atoms, 315 k-points): 43 s on 16 vCPUs (Intel Xeon).", "Together these used 42 vCPU-minutes."]}}